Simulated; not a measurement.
{"step": "CF3CO* → CCF3* + O*", "covered_by": "O*, 6 in the cell, or 5.8 a nm²", "face": "Ir(111)", "about": "Part of a network of reactions for the thermal atomic layer deposition of Ir on itself. The slab was cut from the crystal at rev-vdW-DF2's lattice (a = 3.859 Å), and is 11.1 Å thick, with its lowest 67% of atoms held. In rev-vdW-DF2's tests of this slab with Cl, CO and an adatom, a finer k-mesh than the energies' moved an energy of adsorption by up to 0.02 eV (1.0%), a wider cell (where the site was the same) by 0.05 eV (2.3%), and more held layers by 0.06 eV (2.9%), where the percentages are of those energies' mean size.", "method": "Plane-wave PAW DFT in our DFT code. rev-vdW-DF2 made the structures and vibrations, from starts that learned potentials proposed, and r²SCAN+rVV10, optB88-vdW and RPBE are single points on those structures. optB88-vdW is close kin to rev-vdW-DF2, so their agreement shows little. RPBE has no dispersion, so it binds large fragments too weakly, to the slab and to each other. A star marks what is adsorbed. Energies are electronic, with no zero-point energy unless they say so. PET-MAD ran with D3 dispersion. The slab is Ir96, with its lowest 64 atoms held, in a cell of 1.03 nm² by 27.5 Å, with a dipole correction. Its k-mesh is 2×2 shifted for structures and 3×3 shifted for energies, which are extrapolated from a Gaussian smearing of 0.2 eV. Each energy had a search for lower electronic states. rev-vdW-DF2's also tested for a magnet, and the other methods have spin only where it found one. In a bond or a structure the slab's atoms are marked (s) and the layer's (l), and z is from the slab's highest atom under the layer alone. Atoms count as bonded within 1.22 times the sum of their covalent radii plus 0.1 Å, and hollows of different stacking aren't told apart. Wavenumbers are with the slab held still, so by the reduced mass the stretch of a bond to one of its atoms is too low, by up to about half where that atom is much the lighter. The layer is held still too, so the stretch of a heavy atom's bond to one of its light atoms can be several times too low. The layer's copies are spectators, and whatever the equation names is added to them. Every structure has that same count, which stay whole on the slab but are arranged anew, and its energy is taken against the layer alone, as its own search arranged it, which needn't be the lowest way. What is added can squeeze the spectators into the rest of a small cell, which can cost more than on a wide face at this coverage. Only a metal atom that is added, bare or in a complex, may bond to spectators, and not if one of its ligands is their like. Any other bond to one counts as another species, and so as another step. Whether such a layer would form, or last at a process's temperature, isn't tested here. Each reactant and product is at its lowest found, in a cell of its own with the whole layer.", "the_layer_alone_in_rev-vdW-DF2": {"copies_by_their_bonds": {"O to 3 Ir": 6}}, "search": "The learned potential PET-MAD began 18 scans and 40 guesses with the bonds half made, tried tops in 112 further arrangements of the spectators, and refined the lowest. DFT tried 3 of its lowest paths, and a lower one may exist. Moves between sites, of the spectators too, are taken to be faster than the step.", "known_errors": ["Against 15 barriers of small molecules on Ru, Rh, Ir and NiAl, derived from measurements (three are those of functionals that match molecular beams, one of them RPBE), the mean absolute error was 0.41 eV (46% of the mean size) in rev-vdW-DF2, 0.50 (55%) in r²SCAN+rVV10, 0.35 (39%) in optB88-vdW and 0.16 (18%) in RPBE. On average rev-vdW-DF2 put the 7 from the gas 0.56 eV (77%) too low, the 5 splittings on the surface 0.29 eV (31%) too low and the 3 recombinations 0.28 eV (22%) too high. In rev-vdW-DF2, 29 differences between them of over 0.2 eV (0.87 on average) were 58% off, and 86% had the right sign. So rev-vdW-DF2 missed our pass mark (0.2 eV and 25%, with differences under 50% off and 85% right in sign). RPBE met it. Trends between faces are barely tested. No measured case had a halogen, a precursor or a large ligand, or was on Mo or a silicide.", "That check is of clean faces. Among spectators only two values were checked, water's binding among O on Ru and CO's barrier to burning among O on Rh (with 0.44 of a layer, against the measured 0.5), and the mean absolute error was 0.18 eV (20% of the mean size) in rev-vdW-DF2, 0.33 (37%) in r²SCAN+rVV10, 0.18 (21%) in optB88-vdW and 0.27 (30%) in RPBE. These are too few for a pass.", "A lower arrangement may exist. A fragment that is no step's reactant has seldom had such a start.", "Of 161 random states and tops on covered faces, a search twice as long from another seed found one lower by over 0.1 eV for 29 (18%), by 1.12 eV at most, and only a higher one for 25. It found one for 1 of the 2 that had none.", "In 14 random cases with no spin in the narrower cells, VASP's r²SCAN+rVV10 gave the saddles' heights over their two ends within 0.008 eV of this program's on average (1.0% of their mean size), and 0.04 eV at worst."], "outcome": "The top is a saddle that was converged on DFT's forces, with a negative curvature along its mode. DFT relaxations from its two sides gave the structures before and after it. Those could stop at 0.05 eV/Å, so either may be a shelf and no true minimum.", "top_above_the_reactants_eV": {"covered": {"rev-vdW-DF2": 1.9, "r²SCAN+rVV10": 1.96, "optB88-vdW": 1.96, "RPBE": 2.14, "range": "0.24 eV, 12% of their mean size (0.06 eV without RPBE)"}, "clean": {"rev-vdW-DF2": 1.4, "r²SCAN+rVV10": 1.47, "optB88-vdW": 1.46, "RPBE": 1.62}}, "top_above_the_products_eV": {"covered": {"rev-vdW-DF2": 1.7, "r²SCAN+rVV10": 1.86, "optB88-vdW": 1.68, "RPBE": 1.67, "range": "0.19 eV, 11% of their mean size (0.18 eV without RPBE)"}, "clean": {"rev-vdW-DF2": 1.84, "r²SCAN+rVV10": 1.97, "optB88-vdW": 1.84, "RPBE": 1.86}}, "reaction_energy_eV": {"covered": {"rev-vdW-DF2": 0.2, "r²SCAN+rVV10": 0.1, "optB88-vdW": 0.27, "RPBE": 0.47, "range": "0.37 eV, 142% of their mean size (0.17 eV without RPBE)", "signs": "agree"}, "clean": {"rev-vdW-DF2": -0.44, "r²SCAN+rVV10": -0.5, "optB88-vdW": -0.38, "RPBE": -0.24}}, "rise_of_the_top_from_the_clean_face_eV": {"rev-vdW-DF2": 0.75, "r²SCAN+rVV10": 0.76, "optB88-vdW": 0.75, "RPBE": 0.83, "range": "0.08 eV, 10% of their mean size (0.01 eV without RPBE)", "signs": "agree"}, "rates": {"about": "By transition-state theory, at kT/h over the highest in free energy of the top and the two sides, with no tunnelling, diffusion or count of equivalent paths. Where two fragments meet, a constant is per site, and is to be multiplied by both coverages. The adsorbate's atoms vibrate harmonically on a rigid slab, with imaginary modes and those under 50 cm⁻¹ raised to that, which understates the entropy of what is loosely bound. They leave out the layer's own vibrations and the entropy of its arrangements.", "°C": [200, 300, 400], "forward": {"rev-vdW-DF2_zero_point_change_to_the_top_eV": -0.07, "rev-vdW-DF2_prefactor_over_the_top_at_300_°C_per_s": "4.5e+12", "log10_rate_constant_per_s": {"rev-vdW-DF2": [-6.9, -3.4, -1.0], "r²SCAN+rVV10": [-7.6, -4.0, -1.5], "optB88-vdW": [-7.5, -3.9, -1.4], "RPBE": [-9.4, -5.5, -2.8], "range": [2.5, 2.1, 1.8], "range_without_RPBE": [0.7, 0.6, 0.5]}}, "backward": {"rev-vdW-DF2_zero_point_change_to_the_top_eV": -0.03, "rev-vdW-DF2_prefactor_over_the_top_at_300_°C_per_s": "8.0e+12", "log10_rate_constant_per_s": {"rev-vdW-DF2": [-4.9, -1.8, 0.5], "r²SCAN+rVV10": [-6.7, -3.2, -0.8], "optB88-vdW": [-4.7, -1.6, 0.6], "RPBE": [-4.6, -1.5, 0.7], "range": [2.1, 1.7, 1.5], "range_without_RPBE": [2.0, 1.6, 1.4]}}}, "in_rev-vdW-DF2": {"apart": {"CF3CO*": "O to 1 Ir; C to 1 Ir", "CCF3*": "C to 3 Ir", "O*": "O to 3 Ir"}, "along_the_path": {"before": {"eV_against_the_top_on_the_structures_mesh": -1.4, "parting_O1–C2_Å": 1.25, "bonded": "O to 1 Ir; C to 1 Ir"}, "top": {"eV_against_the_top_on_the_structures_mesh": 0.0, "parting_O1–C2_Å": 1.86, "bonded": "O to 2 Ir; C to 3 Ir"}, "after": {"eV_against_the_top_on_the_structures_mesh": -1.16, "parting_O1–C2_Å": 2.85, "bonded": "O to 3 Ir; C to 3 Ir"}}, "at_the_top": {"bonds_to_the_slab_Å": {"O1–Ir(s)": [2.06, 2.06], "C2–Ir(s)": [1.96, 2.05, 2.33]}, "own_bonds_Å": {"C2–C3": 1.52, "C3–F4": 1.35, "C3–F5": 1.34, "C3–F6": 1.36}, "bader_charge_e": -0.87, "bader_charges_e": {"O1": -0.66, "C2": -0.17, "C3": 1.82, "F4": -0.62, "F5": -0.61, "F6": -0.62}, "work_function_eV": {"the_layer_alone": 6.13, "with_it": 6.38}, "wavenumbers_cm-1": "485i 46 53 78 192 230 260 336 389 492 515 543 644 686 925 1064 1111 1179", "to_the_nearest_spectators_Å": ["O1–O(l) 2.95", "F6–O(l) 3.24", "O1–O(l) 3.86"], "structure_Å": "O1 0.00 0.00 1.56; C2 1.84 -0.07 1.28; C3 2.22 -0.25 2.75; F4 1.66 -1.36 3.27; F5 1.85 0.81 3.48; F6 3.57 -0.38 2.86; Ir(s) 0.67 -1.16 -0.01; Ir(s) -0.69 1.19 0.03; Ir(s) 3.42 -1.09 -0.10; Ir(s) 2.10 1.27 -0.11; O(l) -0.60 2.86 1.22; O(l) 6.21 0.50 1.22; O(l) -3.36 -1.87 1.21"}}, "run_times": ["a search for a fragment's layers with the learned potential PET-MAD (114 atoms): 1,346 s on 16 vCPUs (AMD EPYC).", "anneals by molecular dynamics, and relaxations with a learned potential, and not DFT (102 atoms): 136 s on one shared H100.", "relaxations with a learned potential, and not DFT (102 atoms): 1 s on one shared H100.", "rev-vdW-DF2 relaxation of a slab in our DFT code, 5 runs (102 atoms): 75 to 135 s each on 16 vCPUs (AMD EPYC, Intel Xeon).", "rev-vdW-DF2 single point on a slab in our DFT code, with a search for lower electronic states, 3 runs (102 to 108 atoms): 43 to 510 s each on 16 vCPUs (AMD EPYC).", "a search for a fragment's poses with the learned potential PET-MAD (102 atoms): 663 s on 16 vCPUs (Intel Xeon).", "a search for a step's saddles with the learned potential PET-MAD, 2 runs (102 to 108 atoms): 776 to 1,814 s each on 16 vCPUs (Intel Xeon).", "a search for a fragment's poses among spectators with the learned potential PET-MAD (108 atoms): 296 s on 16 vCPUs (AMD EPYC).", "rev-vdW-DF2 search for a saddle and its ends in our DFT code, with the learned potential PET-MAD choosing the steps (108 atoms): 1,727 s on 16 vCPUs (Intel Xeon).", "r²SCAN+rVV10 single point on a slab in our DFT code, with a search for lower electronic states, 2 runs (102 to 108 atoms): 228 to 490 s each on 16 vCPUs (AMD EPYC, Intel Xeon).", "optB88-vdW single point on a slab in our DFT code, with a search for lower electronic states, 2 runs (102 to 108 atoms): 60 to 141 s each on 16 vCPUs (AMD EPYC).", "RPBE single point on a slab in our DFT code, with a search for lower electronic states, 2 runs (102 to 108 atoms): 61 to 77 s each on 16 vCPUs (AMD EPYC).", "rev-vdW-DF2 force constants of an adsorbate by finite differences in our DFT code (108 atoms): 1,046 s on 16 vCPUs (AMD EPYC)."]}